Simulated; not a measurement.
{"formula": "SmScO3", "space_group": "Pnma", "property": "formation and cohesive energy", "units": {"formation energy": "eV per atom"}, "notes": ["The measured volume is a single paper's, mostly at room temperature, and other papers' can differ from it by 1 or 2%.", "These energies are for 0 K, without zero-point motion, and without spin–orbit coupling unless their method names it.", "The starting structure is a measured one from the Crystallography Open Database, with 20 atoms in the primitive cell.", "Our PAW files hold the 4f electrons of Sm in the core, as those of a trivalent ion, so its 4f moments and levels are left out unless a method treats that shell by name.", "A method without structure_from relaxed the crystal itself. Its time sums all of its runs on this crystal, with any search of magnetic orders. A method with structure_from starts from that ground state, whose runs its time leaves out, and so does one with relaxed_again_from, which then relaxes the crystal by its own method. Runs on elements and free atoms, which many crystals share, are mostly left out too. Machines differ, so like runs' times can differ severalfold. K-points are counted before symmetry."], "calculated": {"the local density approximation": [{"method": "LDA", "program": "our DFT code", "notes": ["Its PAW files were made for PBE, and in tests two programs' LDA formation energies typically differed by 0.01 eV per atom, and by 0.02 in oxides."], "values": {"formation energy": -3.873}, "volume_above_measured_percent": -4.5, "vCPU_hours": 0.077, "longest_run": "Our DFT code, LDA relaxation (20 atoms, 36 k-points, 7 steps): 26 s on 4 vCPUs (AMD EPYC)"}], "GGAs": [{"method": "BLYP", "program": "our DFT code", "values": {"formation energy": -3.63}, "volume_above_measured_percent": 4.8, "vCPU_hours": 0.09, "longest_run": "Our DFT code, BLYP relaxation (20 atoms, 36 k-points, 8 steps): 33 s on 4 vCPUs (AMD EPYC)"}, {"method": "PBE", "program": "VASP 6.6.1", "values": {"formation energy": -3.492}, "volume_above_measured_percent": 1.8}, {"method": "PBE", "program": "our DFT code", "values": {"formation energy": -3.485}, "volume_above_measured_percent": 1.8, "vCPU_hours": 0.12, "longest_run": "Our DFT code, PBE relaxation (20 atoms, 36 k-points, 7 steps): 28 s on 4 vCPUs (AMD EPYC)"}, {"method": "PBEsol", "program": "our DFT code", "values": {"formation energy": -3.588}, "volume_above_measured_percent": -1.8, "vCPU_hours": 0.073, "longest_run": "Our DFT code, PBEsol relaxation (20 atoms, 36 k-points, 6 steps): 23 s on 4 vCPUs (AMD EPYC)"}, {"method": "PBEsol", "program": "VASP 6.6.1", "values": {"formation energy": -3.6}, "volume_above_measured_percent": -1.8}, {"method": "revPBE", "program": "our DFT code", "values": {"formation energy": -3.319}, "volume_above_measured_percent": 3.8, "vCPU_hours": 0.099, "longest_run": "Our DFT code, revPBE relaxation (20 atoms, 36 k-points, 7 steps): 30 s on 4 vCPUs (AMD EPYC)", "notes_on_the_results": {"notes": ["Its formation energy is from rhombohedral Sm (space group R-3m), hcp Sc (space group P6_3/mmc, ferromagnetic in revPBE, unlike the real metal) and O₂ molecules."]}}, {"method": "RPBE", "program": "our DFT code", "values": {"formation energy": -3.301}, "volume_above_measured_percent": 4.5, "vCPU_hours": 0.087, "longest_run": "Our DFT code, RPBE relaxation (20 atoms, 36 k-points, 7 steps): 30 s on 4 vCPUs (AMD EPYC)", "notes_on_the_results": {"notes": ["Its formation energy is from rhombohedral Sm (space group R-3m), hcp Sc (space group P6_3/mmc, ferromagnetic in RPBE, unlike the real metal) and O₂ molecules."]}}], "GGAs with dispersion forces": [{"method": "BEEF-vdW", "program": "VASP 6.6.1", "values": {"formation energy": -3.543}, "volume_above_measured_percent": 2.7, "notes_on_the_results": {"notes": ["Its formation energy is from rhombohedral Sm (space group R-3m), hcp Sc (space group P6_3/mmc, ferromagnetic in BEEF-vdW, unlike the real metal) and O₂ molecules."]}}, {"method": "optB86b-vdW", "program": "VASP 6.6.1", "values": {"formation energy": -3.729}, "volume_above_measured_percent": -0.3}, {"method": "optB88-vdW", "program": "VASP 6.6.1", "values": {"formation energy": -3.82}, "volume_above_measured_percent": 0.7}, {"method": "PBE+D3", "program": "our DFT code", "values": {"formation energy": -3.586}, "volume_above_measured_percent": -0.2, "vCPU_hours": 0.089, "longest_run": "Our DFT code, PBE+D3 relaxation (20 atoms, 36 k-points, 7 steps): 29 s on 4 vCPUs (AMD EPYC)"}, {"method": "rev-vdW-DF2", "program": "VASP 6.6.1", "values": {"formation energy": -3.714}, "volume_above_measured_percent": -0.1}, {"method": "revPBE+D3", "program": "our DFT code", "values": {"formation energy": -3.516}, "volume_above_measured_percent": -0.2, "vCPU_hours": 0.078, "longest_run": "Our DFT code, revPBE+D3 relaxation (20 atoms, 36 k-points, 7 steps): 29 s on 4 vCPUs (AMD EPYC)"}, {"method": "rVV10", "program": "VASP 6.6.1", "values": {"formation energy": -3.728}, "volume_above_measured_percent": 2.7}, {"method": "vdW-DF-cx", "program": "VASP 6.6.1", "values": {"formation energy": -3.674}, "volume_above_measured_percent": -1.2}, {"method": "vdW-DF2", "program": "VASP 6.6.1", "values": {"formation energy": -3.856}, "volume_above_measured_percent": 6.4}, {"method": "vdW-DF3-opt2", "program": "VASP 6.6.1", "values": {"formation energy": -3.751}, "volume_above_measured_percent": -0.5}], "meta-GGAs": [{"method": "LAK", "program": "VASP 6.6.1", "values": {"formation energy": -3.806}, "volume_above_measured_percent": 2.4, "notes_on_the_results": {"notes": ["Its formation energy is from rhombohedral Sm (space group R-3m, with weak antiferromagnetic 5d moments in LAK), hcp Sc (space group P6_3/mmc, ferromagnetic in LAK, unlike the real metal) and O₂ molecules."]}}, {"method": "MS2", "program": "VASP 6.6.1", "values": {"formation energy": -3.612}, "volume_above_measured_percent": -0.9, "notes_on_the_results": {"notes": ["Its formation energy is from rhombohedral Sm (space group R-3m), hcp Sc (space group P6_3/mmc, ferromagnetic in MS2, unlike the real metal) and O₂ molecules."]}}, {"method": "revTPSS", "program": "VASP 6.6.1", "notes": ["In our tests this functional took one or more elements, which it isn't run on, to energies that seem too low by over 0.1 eV per atom. A compound could do the same."], "values": {"formation energy": -3.565}, "volume_above_measured_percent": 0.2}, {"method": "r²SCAN", "program": "our DFT code", "values": {}, "volume_above_measured_percent": -0.2, "vCPU_hours": 0.12, "longest_run": "Our DFT code, r²SCAN single point (20 atoms, 150 k-points): 26 s on 4 vCPUs (Intel Xeon Platinum 8375C)", "notes_on_the_results": {"notes": ["Its formation energy is from rhombohedral Sm (space group R-3m), hcp Sc (space group P6_3/mmc, ferromagnetic in r²SCAN, unlike the real metal; the moments lower it by about 40 meV per atom) and O₂ molecules."]}}, {"method": "r²SCAN", "program": "VASP 6.6.1", "values": {}, "volume_above_measured_percent": -0.1, "notes_on_the_results": {"notes": ["Its formation energy is from rhombohedral Sm (space group R-3m), hcp Sc (space group P6_3/mmc, ferromagnetic in r²SCAN, unlike the real metal; the moments lower it by about 40 meV per atom) and O₂ molecules."]}}, {"method": "r²SCAN+D3", "program": "our DFT code", "values": {}, "volume_above_measured_percent": -1.1, "vCPU_hours": 0.11, "longest_run": "Our DFT code, r²SCAN+D3 single point (20 atoms, 150 k-points): 21 s on 4 vCPUs (AMD EPYC)", "notes_on_the_results": {"notes": ["Its formation energy is from rhombohedral Sm (space group R-3m), hcp Sc (space group P6_3/mmc, ferromagnetic in r²SCAN+D3, unlike the real metal; the moments lower it by about 40 meV per atom) and O₂ molecules."]}}, {"method": "r²SCAN+D4", "program": "our DFT code", "values": {}, "volume_above_measured_percent": -0.9, "vCPU_hours": 0.093, "longest_run": "Our DFT code, r²SCAN+D4 single point (20 atoms, 150 k-points): 23 s on 4 vCPUs (AMD EPYC)", "notes_on_the_results": {"notes": ["Its formation energy is from rhombohedral Sm (space group R-3m), hcp Sc (space group P6_3/mmc, ferromagnetic in r²SCAN+D4, unlike the real metal; the moments lower it by about 40 meV per atom) and O₂ molecules."]}}, {"method": "r²SCAN+rVV10", "program": "our DFT code", "values": {}, "volume_above_measured_percent": -1.0, "vCPU_hours": 0.14, "longest_run": "Our DFT code, r²SCAN+rVV10 single point (20 atoms, 150 k-points): 12 s on 16 vCPUs (Intel Xeon)", "notes_on_the_results": {"notes": ["Its formation energy is from rhombohedral Sm (space group R-3m), hcp Sc (space group P6_3/mmc, ferromagnetic in r²SCAN+rVV10, unlike the real metal; the moments lower it by about 40 meV per atom) and O₂ molecules."]}}, {"method": "SCAN", "program": "VASP 6.6.1", "values": {"formation energy": -3.855}, "volume_above_measured_percent": -0.9, "notes_on_the_results": {"notes": ["Its formation energy is from rhombohedral Sm (space group R-3m), hcp Sc (space group P6_3/mmc, ferromagnetic in SCAN, unlike the real metal) and O₂ molecules."]}}], "hybrid functionals": [{"method": "B3LYP", "program": "our DFT code", "values": {"formation energy": -3.841}, "volume_above_measured_percent": 2.2, "vCPU_hours": 0.93, "longest_run": "Our DFT code, B3LYP relaxation (20 atoms, 18 k-points, 6 steps): 2.6 min on 16 vCPUs (AMD EPYC)", "notes_on_the_results": {"notes": ["Its formation energy is from rhombohedral Sm (space group R-3m), hcp Sc (space group P6_3/mmc, ferromagnetic in the lowest state that our search found in B3LYP, unlike the real metal) and O₂ molecules."]}}, {"method": "HSE06", "program": "our DFT code", "values": {}, "volume_above_measured_percent": -0.5, "vCPU_hours": 0.89, "longest_run": "Our DFT code, HSE06 relaxation (20 atoms, 18 k-points, 6 steps): 2.6 min on 16 vCPUs (AMD EPYC)", "notes_on_the_results": {"notes": ["Its formation energy is from rhombohedral Sm (space group R-3m), hcp Sc (space group P6_3/mmc, ferromagnetic in the lowest state that our search found in HSE06, unlike the real metal; the moments lower it by about 60 meV per atom) and O₂ molecules."]}}, {"method": "HSE06+D3", "program": "our DFT code", "values": {"formation energy": -3.778}, "volume_above_measured_percent": -3.1, "vCPU_hours": 1.2, "longest_run": "Our DFT code, HSE06+D3 relaxation (20 atoms, 18 k-points, 6 steps): 3.2 min on 16 vCPUs (Intel Xeon)", "notes_on_the_results": {"notes": ["Its formation energy is from rhombohedral Sm (space group R-3m), hcp Sc (space group P6_3/mmc, ferromagnetic in the lowest state that our search found in HSE06+D3, unlike the real metal; the moments lower it by about 60 meV per atom) and O₂ molecules."]}}, {"method": "HSEsol", "program": "our DFT code", "values": {"formation energy": -3.769}, "volume_above_measured_percent": -2.8, "vCPU_hours": 1.2, "longest_run": "Our DFT code, HSEsol relaxation (20 atoms, 18 k-points, 6 steps): 3.6 min on 16 vCPUs (Intel Xeon)", "notes_on_the_results": {"notes": ["Its formation energy is from rhombohedral Sm (space group R-3m), hcp Sc (space group P6_3/mmc, ferromagnetic in the lowest state that our search found in HSEsol, unlike the real metal) and O₂ molecules."]}}, {"method": "PBE0", "program": "our DFT code", "values": {}, "volume_above_measured_percent": -0.5, "vCPU_hours": 2.6, "longest_run": "Our DFT code, PBE0 relaxation (20 atoms, 18 k-points, 6 steps): 8.9 min on 16 vCPUs (Intel Xeon)", "notes_on_the_results": {"notes": ["Its formation energy is from rhombohedral Sm (space group R-3m), hcp Sc (space group P6_3/mmc, ferromagnetic in the lowest state that our search found in PBE0, unlike the real metal) and O₂ molecules."]}}, {"method": "r²SCAN0", "program": "our DFT code", "values": {}, "volume_above_measured_percent": -1.3, "vCPU_hours": 1.3, "longest_run": "Our DFT code, r²SCAN0 relaxation (20 atoms, 18 k-points, 4 steps): 3.8 min on 16 vCPUs (AMD EPYC)", "notes_on_the_results": {"notes": ["Its formation energy is from rhombohedral Sm (space group R-3m), hcp Sc (space group P6_3/mmc, ferromagnetic in the lowest state that our search found in r²SCAN0, unlike the real metal) and O₂ molecules."]}}, {"method": "r²SCANh", "program": "our DFT code", "values": {}, "volume_above_measured_percent": -0.7, "vCPU_hours": 0.86, "longest_run": "Our DFT code, r²SCANh relaxation (20 atoms, 18 k-points, 4 steps): 2.2 min on 16 vCPUs (Intel Xeon)", "notes_on_the_results": {"notes": ["Its formation energy is from rhombohedral Sm (space group R-3m), hcp Sc (space group P6_3/mmc, ferromagnetic in the lowest state that our search found in r²SCANh, unlike the real metal; the moments lower it by about 75 meV per atom) and O₂ molecules."]}}]}, "without_a_value": [{"methods": ["HSE06 in VASP"], "why": "Our set-up doesn't run it."}, {"methods": ["AM05 in VASP"], "why": "It ran, and gave no value of this that we count. Its report says: Elemental O couldn't be calculated in AM05, so there is no formation energy."}, {"methods": ["r²SCAN in ABINIT"], "why": "Our set-up doesn't run it."}, {"methods": ["r²SCAN-L in VASP"], "why": "Our set-up doesn't run it."}, {"methods": ["OFR2 in VASP"], "why": "Our set-up doesn't run it."}]}